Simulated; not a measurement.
{"material": "amorphous SiO₂/largely crystalline HfO₂ with an oxide layer of 50% Sr and 50% Ti", "family": "dipole layers between amorphous silica and largely crystalline hafnia", "design": {"dopant": "Sr", "codopant": "Ti", "share": 50}, "added_cations_1e14_per_cm2": {"Sr": 3.63, "Ti": 3.63}, "method": "Learned potentials made this structure. NEP89 quenched the two films, and PET-MAD relaxed them, and then, with every mass set to 25 u, melted the middle of the stack at 5000 K, held it at 3200 K for 4.5 ps, cooled it to 1400 K in 9 ps and then to 100 K, and relaxed it. r²SCAN at 500 eV (PAW, Γ point, dipole correction) then relaxed it for up to 12 steps, towards 0.12 eV/Å. Atoms tagged 0 stayed where the potentials put them, and those tagged 2 moved as one body. The undoped stacks' and crystalline oxides' values were calculated beforehand in the DFT code, with the same PAW files. A threshold shift is the vacuum step of a blank, which is the same stack with a layer of HfO₂, less this stack's.", "check_against_measurements": "This method missed its check: for six elements, differences between mean shifts were 0.32 V off, where 0.25 was allowed and predicting no change gives 0.44. That supports a large change's direction, and not its size. The other quantities are unchecked. Measured with Sr alone, in other stacks: the most negative of five caps of unknown dose (Kirsch et al., Applied Physics Letters, 2008), whose shifts were 0.25 to 0.6 V in size (Sivasubramani et al., VLSI Symposium 2007). Measured with Ti alone, in other stacks: about +0.25 V for 1 nm of its oxide (Maeng et al., Applied Physics Letters 96, 082905, 2010).", "limits": "There is no silicon channel, gate metal or fixed charge, and the layer was put at the interface by hand. The potentials have no explicit long-range electrostatics. PET-MAD's energies favour large dipoles more than r²SCAN's do, so it probably exaggerates differences between layers. The slab's free faces can set its gap. The melt's height is fixed by an assumed volume for each oxide, which the added thickness mostly repeats.", "note": "This is one small glass. Its step scatters from glass to glass by 0.6 to 1.2 V, depending on the layer, so only the mean of many is a prediction. A state's shares are as the DFT code divides it among the atoms, and another division would give other shares.", "zero_of_the_shifts": "The blank only adds HfO₂ to HfO₂, which should shift nothing, yet its vacuum step lies 0.26 ± 0.05 V from that of the stack with no layer, for an unknown cause. So the zero of these shifts is unsure by about that much, and those from the blank were mostly more negative than the measured ones.", "threshold_shift_of_all_cells_V": {"mean": -0.597, "standard_error": 0.075, "cells": 128, "mean_from_the_stack_with_no_layer": -0.332}, "r2SCAN": {"vacuum_step_hafnia_less_silica_eV": -0.723, "slab_gap_eV": 3.332, "highest_filled_state_shares": {"O": 0.94, "Si": 0.0, "Hf": 0.04, "Sr": 0.01, "Ti": 0.01}, "lowest_empty_state_shares": {"O": 0.22, "Si": 0.01, "Hf": 0.02, "Sr": 0.0, "Ti": 0.74}, "threshold_shift_V": -0.506, "largest_force_left_eV_per_angstrom": 0.06, "dopants": {"Sr": {"effective_coordination_number": 5.16, "oxygen_bond_angstrom": 2.559, "share_of_its_oxygens_on_Si": 0.35, "share_of_its_oxygens_on_Hf": 0.5}, "Ti": {"effective_coordination_number": 4.1, "oxygen_bond_angstrom": 1.836, "share_of_its_oxygens_on_Si": 0.31, "share_of_its_oxygens_on_Hf": 0.5}}, "Si_O_Si_bridges": 45, "oxygens_on_one_Si": 7, "O_O_bonds": 0}, "structure_from_the_learned_potentials": {"cell_angstrom": [10.5, 10.5, 29.0], "elements": "O Si O O Si Si O O O O O Si O Si O Si O O Si O O O O Si Si O Si O Si O Si O O O Si Si O O Si O O O Si O Si O Si Si Si O O O Si Si O O O Si O O O O O O O Si O O O O O O O O O Hf Hf O O O O O O O O Hf O O O O O O O Hf O O O O O O Hf Hf O O O O Hf O Hf Hf O O O Hf Hf O O O O Hf O O O Hf O Hf O O O Hf Hf Hf O Hf O Hf O Hf Hf Hf Hf O O Hf O O O O O Sr O O O Sr O O Sr Ti Ti O Ti Sr O Ti", "tags": "10000011001001100010110110111100101010111001000100110000111000100000101021221112222212211222121221111221111112211112122111212222222222111122111111111111111111111111", "positions_angstrom": [[8.617, 9.432, 9.627], [5.124, 1.172, 6.214], [5.323, 3.706, 8.552], [8.865, 1.651, 5.917], [7.66, 2.62, 6.436], [10.136, 1.412, 6.887], [7.242, 1.183, 12.555], [3.487, 1.11, 10.117], [8.237, 4.099, 6.183], [4.528, 6.225, 8.558], [10.252, 9.388, 11.734], [8.641, 9.618, 8.044], [7.549, 8.554, 5.192], [2.9, 1.522, 13.258], [2.695, 2.789, 12.04], [0.167, 6.698, 8.578], [8.772, 8.165, 7.342], [3.753, 8.69, 9.019], [2.999, 10.146, 9.442], [9.89, 0.076, 7.765], [9.751, 4.181, 10.097], [4.543, 1.481, 12.864], [0.75, 8.021, 7.782], [9.345, 8.51, 10.739], [1.331, 9.656, 12.04], [2.434, 0.303, 8.078], [6.885, 7.056, 11.05], [8.099, 7.982, 11.621], [2.689, 2.535, 10.45], [3.19, 3.928, 9.747], [5.025, 7.752, 8.602], [9.002, 6.321, 5.373], [6.342, 1.921, 10.282], [10.246, 2.674, 7.916], [7.63, 2.065, 11.252], [6.013, 2.256, 8.749], [1.786, 8.65, 13.202], [3.163, 4.462, 7.154], [10.123, 2.705, 9.555], [7.65, 5.709, 10.561], [6.007, 1.078, 14.959], [3.552, 1.296, 5.834], [1.809, 5.321, 6.852], [3.127, 0.275, 14.499], [9.44, 5.14, 6.402], [1.423, 5.681, 8.405], [2.34, 0.419, 6.468], [8.819, 4.843, 11.28], [8.935, 7.883, 5.733], [7.305, 10.165, 7.319], [2.018, 9.526, 10.568], [9.744, 5.352, 12.461], [4.047, 4.688, 8.546], [1.264, 8.144, 6.233], [5.156, 1.198, 7.852], [0.493, 4.634, 6.132], [6.149, 7.778, 9.788], [5.881, 0.698, 13.381], [9.037, 1.757, 10.426], [9.471, 5.82, 7.879], [0.996, 1.225, 6.062], [10.416, 8.448, 5.329], [7.921, 3.545, 11.903], [2.024, 6.709, 5.986], [6.22, 2.295, 5.724], [6.49, 9.203, 6.271], [7.465, 2.416, 8.04], [5.609, 8.139, 7.126], [10.172, 7.281, 10.016], [2.268, 9.375, 5.945], [1.088, 2.301, 10.103], [5.518, 10.246, 5.536], [4.439, 5.0, 23.758], [2.445, 7.014, 18.758], [6.923, 10.248, 21.99], [8.398, 3.249, 23.377], [9.349, 6.965, 19.689], [5.085, 8.462, 19.935], [9.859, 3.957, 14.902], [1.674, 3.245, 21.991], [4.441, 8.497, 23.754], [6.92, 3.25, 21.995], [9.646, 3.257, 21.79], [4.442, 1.498, 23.755], [0.01, 6.962, 17.936], [5.808, 5.0, 22.285], [4.399, 10.251, 21.798], [1.854, 4.974, 16.32], [5.5, 3.11, 18.083], [1.674, 6.745, 21.994], [1.999, 1.493, 23.805], [9.693, 1.501, 23.743], [7.792, 6.48, 18.58], [0.56, 4.996, 22.276], [3.157, 1.57, 19.819], [7.253, 8.5, 23.806], [1.998, 4.993, 23.806], [7.888, 10.267, 18.219], [8.299, 8.542, 20.123], [1.009, 3.1, 18.396], [1.64, 1.227, 18.538], [0.563, 8.495, 22.274], [4.395, 6.751, 21.799], [5.511, 4.981, 20.149], [5.689, 1.476, 20.187], [3.865, 7.371, 14.175], [7.115, 1.616, 18.477], [0.39, 1.41, 20.16], [4.461, 0.637, 16.138], [0.564, 1.495, 22.273], [7.254, 1.498, 23.805], [8.499, 2.114, 17.058], [2.927, 1.836, 16.919], [9.322, 10.181, 19.639], [4.347, 3.217, 19.704], [1.999, 8.497, 23.805], [2.113, 2.563, 14.339], [6.922, 6.748, 21.995], [1.676, 10.246, 21.988], [1.27, 5.212, 18.261], [9.784, 4.553, 17.765], [7.795, 3.683, 19.189], [9.692, 5.001, 23.751], [9.696, 3.197, 19.604], [9.694, 8.497, 23.746], [8.399, 6.747, 23.378], [4.394, 3.254, 21.8], [9.646, 6.75, 21.789], [7.252, 4.998, 23.808], [3.144, 3.244, 23.384], [8.4, 10.247, 23.375], [5.811, 1.498, 22.283], [9.649, 10.249, 21.789], [3.146, 10.245, 23.381], [0.371, 8.529, 20.035], [6.613, 4.964, 18.148], [2.813, 9.889, 18.521], [4.2, 6.569, 19.592], [3.146, 6.745, 23.384], [5.812, 8.499, 22.283], [4.415, 10.366, 19.661], [5.152, 6.371, 17.908], [0.118, 5.075, 20.127], [1.307, 8.53, 18.047], [8.467, 1.498, 19.967], [0.24, 10.301, 18.035], [5.39, 0.322, 17.911], [7.314, 4.609, 16.275], [4.355, 3.732, 15.346], [0.308, 6.251, 14.676], [1.63, 8.297, 16.003], [4.39, 9.186, 15.967], [5.756, 9.606, 13.183], [6.537, 8.389, 17.424], [3.035, 4.665, 19.293], [6.626, 7.269, 15.002], [0.146, 2.908, 12.919], [5.577, 7.879, 13.784], [2.889, 8.806, 14.804], [1.58, 0.679, 12.565], [2.767, 3.415, 15.839], [6.154, 4.762, 14.221], [5.93, 6.704, 12.308], [8.939, 3.727, 16.416]]}, "structure_after_r2SCAN": {"cell_angstrom": [10.5, 10.5, 29.0], "elements": "O Si O O Si Si O O O O O Si O Si O Si O O Si O O O O Si Si O Si O Si O Si O O O Si Si O O Si O O O Si O Si O Si Si Si O O O Si Si O O O Si O O O O O O O Si O O O O O O O O O Hf Hf O O O O O O O O Hf O O O O O O O Hf O O O O O O Hf Hf O O O O Hf O Hf Hf O O O Hf Hf O O O O Hf O O O Hf O Hf O O O Hf Hf Hf O Hf O Hf O Hf Hf Hf Hf O O Hf O O O O O Sr O O O Sr O O Sr Ti Ti O Ti Sr O Ti", "tags": "10000011001001100010110110111100101010111001000100110000111000100000101021221112222212211222121221111221111112211112122111212222222222111122111111111111111111111111", "positions_angstrom": [[8.601, 9.428, 9.621], [5.124, 1.172, 6.214], [5.323, 3.706, 8.552], [8.865, 1.651, 5.917], [7.66, 2.62, 6.436], [10.136, 1.412, 6.887], [7.344, 1.054, 12.457], [3.519, 1.057, 10.091], [8.237, 4.099, 6.183], [4.528, 6.225, 8.558], [10.229, 9.396, 11.717], [8.641, 9.618, 8.044], [7.549, 8.554, 5.192], [3.037, 1.323, 13.2], [2.799, 2.67, 12.021], [0.167, 6.698, 8.578], [8.772, 8.165, 7.342], [3.753, 8.69, 9.019], [2.992, 10.119, 9.425], [9.89, 0.076, 7.765], [9.79, 4.161, 10.105], [4.643, 1.237, 12.723], [0.75, 8.021, 7.782], [9.326, 8.499, 10.734], [1.324, 9.568, 11.969], [2.434, 0.303, 8.078], [6.881, 7.014, 11.058], [8.104, 7.941, 11.604], [2.74, 2.485, 10.432], [3.196, 3.901, 9.736], [5.025, 7.752, 8.602], [9.002, 6.321, 5.373], [6.36, 1.896, 10.265], [10.246, 2.674, 7.916], [7.675, 2.006, 11.205], [6.013, 2.256, 8.749], [1.796, 8.486, 13.048], [3.163, 4.462, 7.154], [10.163, 2.692, 9.552], [7.667, 5.675, 10.536], [6.132, 0.847, 14.824], [3.552, 1.296, 5.834], [1.809, 5.321, 6.852], [3.274, 0.016, 14.386], [9.44, 5.14, 6.402], [1.423, 5.681, 8.405], [2.34, 0.419, 6.468], [8.824, 4.805, 11.274], [8.935, 7.883, 5.733], [7.305, 10.165, 7.319], [1.953, 9.487, 10.476], [9.706, 5.306, 12.482], [4.047, 4.688, 8.546], [1.264, 8.144, 6.233], [5.156, 1.198, 7.852], [0.493, 4.634, 6.132], [6.145, 7.754, 9.79], [5.999, 0.484, 13.242], [9.08, 1.726, 10.377], [9.471, 5.82, 7.879], [0.996, 1.225, 6.062], [10.416, 8.448, 5.329], [7.924, 3.488, 11.862], [2.024, 6.709, 5.986], [6.22, 2.295, 5.724], [6.49, 9.203, 6.271], [7.465, 2.416, 8.04], [5.609, 8.139, 7.126], [10.179, 7.284, 10.009], [2.268, 9.375, 5.945], [1.126, 2.279, 10.103], [5.518, 10.246, 5.536], [4.772, 4.63, 23.552], [2.763, 6.683, 18.614], [7.256, 9.879, 21.785], [8.731, 2.88, 23.172], [9.673, 6.602, 19.493], [5.408, 8.102, 19.73], [10.151, 3.735, 14.77], [2.006, 2.876, 21.786], [4.774, 8.128, 23.549], [7.253, 2.881, 21.789], [9.978, 2.888, 21.584], [4.774, 1.129, 23.549], [0.322, 6.625, 17.736], [6.141, 4.63, 22.079], [4.731, 9.882, 21.592], [2.167, 4.733, 16.184], [5.801, 2.743, 17.869], [2.006, 6.376, 21.788], [2.332, 1.124, 23.599], [10.026, 1.132, 23.538], [8.114, 6.062, 18.433], [0.893, 4.627, 22.071], [3.477, 1.188, 19.633], [7.586, 8.131, 23.6], [2.331, 4.624, 23.601], [8.264, 9.939, 17.983], [8.625, 8.192, 19.853], [1.355, 2.768, 18.224], [1.98, 0.899, 18.327], [0.896, 8.126, 22.069], [4.728, 6.382, 21.594], [5.842, 4.598, 19.941], [6.015, 1.104, 19.965], [3.885, 7.108, 13.941], [7.461, 1.259, 18.237], [0.725, 1.052, 19.952], [4.688, 0.255, 16.006], [0.896, 1.126, 22.068], [7.587, 1.129, 23.599], [8.787, 1.76, 16.763], [3.296, 1.576, 16.777], [9.668, 9.846, 19.433], [4.668, 2.843, 19.504], [2.332, 8.128, 23.6], [2.299, 2.333, 14.311], [7.255, 6.379, 21.79], [2.009, 9.877, 21.783], [1.597, 4.881, 18.105], [10.124, 4.194, 17.596], [8.131, 3.284, 18.908], [10.025, 4.632, 23.545], [10.028, 2.841, 19.407], [10.026, 8.128, 23.54], [8.732, 6.378, 23.173], [4.726, 2.885, 21.594], [9.979, 6.381, 21.584], [7.584, 4.629, 23.602], [3.477, 2.876, 23.178], [8.732, 9.878, 23.17], [6.143, 1.129, 22.078], [9.982, 9.88, 21.584], [3.478, 9.876, 23.175], [0.709, 8.184, 19.841], [6.894, 4.595, 17.948], [3.195, 9.564, 18.188], [4.521, 6.201, 19.408], [3.478, 6.376, 23.178], [6.144, 8.13, 22.077], [4.746, 10.007, 19.449], [5.463, 6.029, 17.725], [0.442, 4.724, 19.942], [1.634, 8.191, 17.888], [8.793, 1.146, 19.755], [0.588, 9.964, 17.848], [5.738, -0.085, 17.697], [7.614, 4.333, 16.084], [4.636, 3.573, 15.097], [0.504, 6.041, 14.666], [1.837, 8.0, 15.841], [4.728, 8.823, 15.537], [5.94, 9.397, 13.023], [6.931, 8.023, 17.353], [3.375, 4.313, 19.095], [6.797, 7.015, 14.94], [0.323, 2.751, 12.805], [5.638, 7.775, 13.904], [2.982, 8.542, 14.56], [1.669, 0.556, 12.521], [3.108, 3.198, 15.714], [6.461, 4.662, 14.024], [5.969, 6.628, 12.317], [9.218, 3.42, 16.25]]}, "run_times": ["melt and quench of 2 cells with the learned potential PET-MAD, 64 runs (164 atoms): 2,207 to 5,026 s each on 4 vCPUs (AMD EPYC, Intel Xeon).", "r²SCAN relaxation, 128 runs (164 atoms): 118 to 1,129 s each on 16 vCPUs (AMD EPYC, Intel Xeon).", "HSE06 single point, 4 runs (164 atoms): 443 to 894 s each on 16 vCPUs (AMD EPYC, Intel Xeon)."]}